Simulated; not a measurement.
{"formula": "NiNb2O6", "space_group": "Pbcn", "property": "dielectric response", "method": {"name": "PBEsol+U (U = 6.2 eV on Ni) perturbation theory, at 0 K, in its magnetic order", "program": "dft", "known_error": "In our tests of PBEsol on magnetic insulators, nearly all with a U, the electronic permittivity was typically 17% above the measured one (17 crystals, whose mean errors ran from 5 to 40%), and the static one typically 15% off, mostly too high, and at worst by about 43% (19, many measured at room temperature)."}, "notes": ["The indices and the reflectance, at normal incidence, hold well below the gap and above the vibrations, and the polarisability is by Clausius and Mossotti's relation. A single permittivity is a mean over directions, and the single index and the reflectance follow from the mean electronic permittivity. The principal indices are listed lowest first, and the birefringence is their spread.", "Tensors have x along a and y in the plane of a and b, and a Born tensor is that of the atom at its site's listed position, with a row for each direction of the field. An element's sites are numbered in the structure's order.", "The listed frequencies are harmonic, at Γ and transverse, with each degenerate set given once. Stability away from Γ wasn't calculated.", "The remaining notes are on the crystal's structure and ground state.", "In our tests on oxides of divalent Mn or Ni, the gap in r²SCAN with a U was mostly too narrow, by up to 1.8 eV.", "r²SCAN+U can choose the wrong magnetic order, or give one to a crystal that really has none."], "caution": "The crystal's structure or ground state is in some doubt; see the notes after the results.", "structure": {"cell": {"a": 14.083, "b": 5.701, "c": 5.021}, "sites": [["Ni", "4c", 0, 0.1545, 0.25], ["Nb", "8d", 0.1588, 0.3174, 0.7456], ["O", "8d", 0.0787, 0.1156, 0.9108], ["O", "8d", 0.0945, 0.3929, 0.4213], ["O", "8d", 0.2442, 0.3763, 0.0751]], "relaxed_in": "r²SCAN+U (U = 2.4 eV on Ni)", "starting_structure": "a measured one from the Crystallography Open Database"}, "values": {"static_permittivity": 23.9, "electronic_permittivity": 5.73, "ionic_permittivity": 18.2, "refractive_index": 2.39, "principal_refractive_indices": [2.345, 2.359, 2.476], "birefringence": 0.132, "reflectance_below_the_gap": 0.169, "electronic_polarisability_Å3_per_formula_unit": 14.6, "static_permittivity_tensor": [[15.6, 0, 0], [0, 22.4, 0], [0, 0, 33.8]], "electronic_permittivity_tensor": [[5.56, 0, 0], [0, 5.5, 0], [0, 0, 6.13]], "born_charges_e": [{"site": "Ni", "mean": 2.67, "tensor": [[3.32, 0, -0.04], [0, 2.41, 0], [0.07, 0, 2.29]]}, {"site": "Nb", "mean": 6.19, "tensor": [[5.38, 0.07, -0.45], [-0.8, 5.97, -0.71], [-0.22, 0.7, 7.24]]}, {"site": "O1", "mean": -2.27, "tensor": [[-2.57, -1.36, 1.0], [-1.23, -2.35, 0.72], [0.81, 0.45, -1.9]]}, {"site": "O2", "mean": -2.54, "tensor": [[-1.79, -0.42, -0.6], [-0.34, -2.42, 1.02], [-0.77, 1.1, -3.42]]}, {"site": "O3", "mean": -2.72, "tensor": [[-2.68, 1.16, -1.25], [1.42, -2.41, 0.31], [-1.36, 0.11, -3.07]]}], "infrared_active_frequencies_cm-1": [101, 128, 146, 161, 190, 195, 197, 211, 217, 227, 236, 240, 246, 252, 270, 277, 287, 323, 337, 338, 338, 376, 402, 408, 438, 443, 448, 473, 481, 514, 569, 614, 615, 665, 692, 795, 815, 840], "permittivity_that_each_adds": [0.01, 1.03, 1.13, 0.07, 0.3, 0.0, 0.04, 0.2, 2.79, 0.42, 3.27, 0.01, 0.54, 2.28, 0.31, 0.62, 0.04, 0.14, 0.01, 0.45, 0.25, 0.19, 0.0, 0.02, 1.15, 0.0, 0.11, 0.1, 0.01, 0.99, 0.52, 0.25, 0.04, 0.6, 0.14, 0.1, 0.01, 0.05], "other_optical_frequencies_cm-1": [76, 80, 85, 126, 140, 145, 146, 152, 168, 177, 189, 197, 198, 201, 207, 209, 212, 216, 218, 234, 235, 244, 249, 265, 271, 274, 274, 284, 291, 292, 297, 303, 306, 325, 332, 335, 340, 342, 371, 385, 391, 398, 407, 416, 429, 438, 442, 451, 476, 479, 495, 516, 532, 556, 558, 592, 624, 636, 666, 667, 697, 786, 804, 805, 812, 866, 868], "highest_polar_longitudinal_frequency_cm-1": 868}, "measured": ["The measured highest Raman-active phonon that isn't an LO mode is 882 cm⁻¹, at room temperature, by Raman spectroscopy, on a powder (Peña et al., arXiv:2008.10629, 2020).", "A measured frequency includes anharmonicity, which a harmonic one leaves out, and a mode that the measurement doesn't see can lie higher.", "Measured: highest zone-centre phonon 882 cm⁻¹ (columbite, orthorhombic, powder, 300 K, micro-Raman).", "Measured: static permittivity 22.6 (columbite, ceramic, microwave frequency).", "Measured: static permittivity 21 (ceramic, at 6.5 GHz)."], "ground_state": {"method": "r²SCAN+U", "program": "dft", "energy_above_hull_meV_per_atom": 0, "magnetic_order": "ferromagnetic", "kind_of_order_is_decided_in_this_method": false}, "notes_on_the_results": {"notes": ["Perturbation theory here doesn't take r²SCAN+U with spin, so the crystal was relaxed again in PBEsol+U, with a U of 6.2 eV on Ni. These results are for that crystal, and the structure that is given is the one from which it began. The new cell is 0.6% smaller, and its gap on the k-mesh is 2.98 eV.", "Of the 18.2 that the ions add to the mean permittivity, 3.27 comes from the vibration at 236 cm⁻¹ (kinetic energy 52% O, 36% Nb and 12% Ni), 2.79 from that at 217 cm⁻¹ (72% O and 27% Nb) and 2.28 from that at 252 cm⁻¹ (59% O and 32% Nb). The lowest vibration that adds 0.1 or more is at 128 cm⁻¹ (81% Nb and 14% Ni), and adds 1.03. The polar vibrations' mean frequency, weighted by what each adds and taken over inverse squares, is 231 cm⁻¹.", "The lowest optical vibration's kinetic energy is 77% Nb and 22% O, and the highest one's 88% O and 12% Nb.", "The structure's symmetry forbids piezoelectricity.", "The remaining notes are on the crystal's structure and ground state.", "The magnetic order is undecided, since the lowest states are too close to rank with confidence.", "The gap depends on the order: in r²SCAN+U and on the same k-points, another state, with opposed spins and no net moment, has a gap that is 0.15 eV wider."]}, "run_times": {"this_property": ["PBEsol+U single point (36 atoms, 24 k-points, spin-polarised): 96 s on 4 vCPUs (Intel Xeon).", "PBEsol+U single point (36 atoms, 100 k-points, spin-polarised): 24 s on 16 vCPUs (AMD EPYC).", "PBEsol+U relaxation (36 atoms, 24 k-points, spin-polarised, 6 steps): 2.8 min on 16 vCPUs (AMD EPYC).", "PBEsol+U single point with band energies, 3 runs (36 atoms, 100 k-points, spin-polarised): from 23 s (bands at 10 k-points) to 36 s (bands at 49 k-points) on 16 vCPUs (AMD EPYC), summing to 87 s.", "PBEsol+U DFPT Γ-point phonons, permittivity and Born charges with their ground state (36 atoms, 24 k-points, 96-point k-mesh for the field's response in a reduced basis, spin-polarised): 17 min on 16 vCPUs (AMD EPYC).", "Together these used 5.9 vCPU-hours."]}}